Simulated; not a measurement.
{"material": "amorphous In₇₉Sn₂₁ oxide", "family": "amorphous oxide semiconductors", "design": {"base": "In", "second": "Sn", "second_percent": 21, "third": null, "third_percent": 0, "fourth": null, "fourth_percent": 0}, "nominal_atomic_percent": {"In": 30.33, "O": 61.61, "Sn": 8.06}, "method": "One cell of this glass, which learned potentials quenched from the melt and DFT then relaxed. One cell's values scatter about the glass's. Springs kept the hot anions from pairing. So fast a quench leaves more disorder than a real glass has, and the composition may really crystallise or unmix. VASP then calculated the cells in r²SCAN+rVV10 at one k-point, without spin. A cell counts as relaxed if no force is over 0.15 eV/Å. A learned potential proposes how the ions follow a strain or a field, and directions in which it slides are pinned. That can leave one cell's modulus a fifth too high. The moduli are Voigt's averages, an upper bound. Neighbours are counted within 1.32 times the cation's usual distance to its three nearest anions, and their means are over the cations. The mean bond length averages each kind of bond's median. The formation energy is from the elements' crystals and molecules, whose runs had their own cutoff and k-meshes, with no correction. The electrons' responses are plain r²SCAN's. ε∞ is from our DFT code, by perturbation theory on a 3×3×3 mesh, with the cells as VASP had relaxed them. The ions' part of κ is VASP's, with Born charges from a finite field at one k-point. The spectrum is VASP's, of independent electrons on a 3×3×3 mesh, with the empty bands raised by HSE06's shift. Tauc's line is fitted where α is 30,000 to 200,000 per cm, and no gap is given where it ends well below the cells' lowest transitions. The index is at 633 nm, from our DFT code's ε∞, with that spectrum's dispersion.", "check_against_measurements": {"summary": "Against measurements on dense films and bulk glasses of oxides and oxynitrides, this method's mean error, and its root-mean-square error in a change, were: density 1% low and 5% (45 cases); Young's modulus 18% low and 21% (29 cases); index 1% high and 3% (34 cases); dielectric constant κ 3% low and 37% (76 cases); Tauc gap 13% low and 23% (31 cases, and 1 with no value). Over amorphous materials of all sorts, they were 1% high and 2% for 50 bond lengths, and 1% high and 13% for 53 coordination numbers. No formation energy or thermal conductivity was compared. Those cases had ε∞ from VASP's finite field at one k-point, so the index and κ with our DFT code's ε∞ haven't been compared with measurements.", "properties": {"density": {"bar": "met", "least_change_taken_as_resolved": "12%"}, "Young's modulus": {"bar": "missed, with an error in a change of 21% (23% among films), against a bar of 11% and 64% for predicting no change", "least_change_taken_as_resolved": "26%"}, "refractive index": {"bar": "missed, with an error in a change of 4.1% among films, against a bar of 3.5% and 19% for predicting no change", "least_change_taken_as_resolved": "7%"}, "dielectric constant κ": {"bar": "missed, with an error in a change of 37% (45% among films), against a bar of 15% and 90% for predicting no change", "least_change_taken_as_resolved": "57%"}, "mean bond length": {"bar": "missed, with an error in a change of 2.7% among films, against a bar of 2% and 22% for predicting no change", "least_change_taken_as_resolved": "4%"}, "mean coordination number": {"bar": "missed, with an error in a change of 13% (15% among films), against a bar of 10% and 69% for predicting no change", "least_change_taken_as_resolved": "17%"}}}, "atoms_in_the_cell": {"In": 30, "O": 61, "Sn": 8}, "density_g_per_cm3": 6.854, "youngs_modulus_gpa": 105.396, "mean_coordination": 5.737, "mean_bond_length_angstrom": 2.14, "formation_energy_ev_per_atom": -1.775, "static_dielectric_constant": 15.937, "refractive_index": 2.218, "bulk_modulus_gpa": 108.317, "shear_modulus_gpa": 39.391, "electronic_dielectric_constant": 4.549, "hse06_gap_between_levels_at_gamma_ev": 2.014, "failures": [], "structure_from_the_learned_potential": {"cubic_cell_side_angstrom": 10.942, "positions_angstrom": {"In": [[10.231, 3.432, 0.645], [6.62, 7.818, 2.392], [10.512, 9.844, 7.495], [3.661, 8.608, 7.313], [9.906, 9.416, 2.558], [9.929, 3.989, 5.156], [5.467, 0.56, 1.842], [7.497, 6.262, 10.768], [5.747, 2.828, 4.974], [9.211, 7.115, 5.635], [10.742, 0.967, 4.937], [5.05, 4.936, 1.852], [7.631, 10.212, 10.185], [2.472, 7.071, 1.936], [7.436, 10.486, 4.979], [5.636, 0.526, 7.515], [2.952, 3.399, 0.119], [1.364, 8.462, 4.495], [5.055, 8.331, 10.529], [2.059, 0.374, 2.493], [6.822, 2.749, 10.424], [2.902, 0.653, 5.89], [9.954, 4.877, 8.369], [8.659, 1.687, 7.399], [3.636, 3.603, 8.002], [2.363, 3.582, 3.347], [0.797, 2.141, 8.146], [3.023, 10.743, 9.879], [4.762, 6.022, 5.226], [10.825, 0.221, 10.657]], "O": [[8.514, 3.776, 7.212], [2.888, 4.987, 1.759], [8.988, 5.58, 4.22], [10.6, 5.626, 6.461], [6.147, 9.571, 8.694], [10.185, 1.415, 1.292], [3.17, 5.01, 9.721], [7.774, 8.602, 5.944], [10.888, 4.708, 2.037], [0.588, 9.446, 9.285], [9.243, 10.936, 6.194], [6.214, 6.703, 9.186], [3.694, 10.671, 7.907], [4.321, 2.042, 6.493], [8.172, 6.395, 7.43], [1.022, 4.339, 4.631], [7.193, 1.148, 8.952], [8.83, 8.813, 8.913], [8.661, 10.863, 3.34], [1.34, 7.356, 0.178], [2.512, 6.692, 4.665], [10.827, 3.458, 9.661], [10.097, 0.834, 8.834], [4.713, 10.449, 0.136], [2.106, 2.36, 1.668], [2.822, 8.935, 2.854], [2.21, 7.032, 7.43], [6.153, 9.787, 2.982], [6.951, 5.795, 1.779], [5.439, 10.237, 5.665], [7.006, 8.424, 0.34], [0.5, 10.341, 3.614], [5.046, 3.145, 0.64], [5.627, 3.53, 8.678], [5.215, 7.492, 3.907], [3.982, 0.384, 3.327], [4.51, 4.124, 3.758], [3.594, 4.809, 6.336], [8.178, 3.282, 1.08], [1.555, 4.03, 7.643], [7.272, 0.781, 0.721], [0.324, 7.592, 2.777], [10.472, 2.443, 6.463], [6.296, 4.68, 5.883], [1.712, 10.724, 0.518], [6.525, 1.877, 3.214], [6.981, 1.442, 6.087], [2.942, 9.49, 5.497], [2.667, 1.998, 9.391], [9.422, 6.678, 0.481], [1.815, 1.626, 4.344], [9.667, 9.572, 0.487], [1.09, 0.367, 6.861], [7.977, 4.572, 9.621], [3.331, 8.348, 9.422], [0.039, 6.541, 9.05], [9.509, 2.397, 3.896], [5.259, 7.433, 6.807], [8.626, 7.868, 3.071], [4.551, 7.07, 1.188], [10.774, 8.473, 5.89]], "Sn": [[10.418, 8.034, 10.267], [8.385, 1.695, 2.367], [2.085, 6.643, 9.391], [9.757, 6.238, 2.478], [7.003, 8.038, 7.719], [4.454, 9.395, 4.048], [1.701, 5.472, 6.144], [6.88, 4.838, 7.813]]}}, "structure_relaxed_by_dft": {"cubic_cell_side_angstrom": 10.917, "positions_angstrom": {"In": [[10.491, 3.275, 0.827], [6.597, 7.809, 2.388], [10.483, 9.807, 7.466], [3.646, 8.61, 7.263], [9.864, 9.415, 2.535], [9.858, 3.983, 5.2], [5.437, 0.621, 1.803], [7.497, 6.247, 10.742], [5.709, 2.814, 4.95], [9.167, 7.099, 5.625], [10.7, 0.966, 4.92], [5.073, 4.902, 1.874], [7.627, 10.189, 10.163], [2.48, 7.05, 1.925], [7.393, 10.448, 4.967], [5.609, 0.547, 7.506], [2.98, 3.392, 0.091], [1.344, 8.447, 4.459], [5.067, 8.302, 10.501], [1.981, 0.454, 2.457], [6.897, 2.754, 10.426], [2.893, 0.671, 5.818], [9.995, 4.767, 8.414], [8.627, 1.658, 7.383], [3.624, 3.592, 7.98], [2.254, 3.664, 3.302], [0.81, 2.101, 8.135], [3.036, 10.683, 9.834], [4.723, 6.004, 5.206], [10.813, 0.199, 10.61]], "O": [[8.502, 3.75, 7.206], [2.921, 4.969, 1.715], [8.957, 5.562, 4.205], [10.533, 5.623, 6.493], [6.134, 9.567, 8.66], [10.203, 1.254, 1.38], [3.195, 5.016, 9.684], [7.733, 8.588, 5.932], [0.064, 4.767, 2.069], [0.616, 9.396, 9.246], [9.211, 10.897, 6.167], [6.178, 6.705, 9.195], [3.677, 10.663, 7.865], [4.291, 2.058, 6.465], [8.111, 6.375, 7.396], [0.977, 4.331, 4.68], [7.184, 1.144, 8.943], [8.813, 8.764, 8.884], [8.631, 10.848, 3.358], [1.361, 7.368, 0.177], [2.487, 6.661, 4.631], [10.82, 3.319, 9.726], [10.06, 0.771, 8.792], [4.725, 10.434, 0.12], [1.841, 2.474, 1.562], [2.81, 8.915, 2.818], [2.168, 7.062, 7.41], [6.117, 9.8, 2.943], [6.966, 5.763, 1.785], [5.385, 10.232, 5.635], [7.015, 8.416, 0.35], [0.496, 10.325, 3.607], [5.058, 3.066, 0.678], [5.621, 3.498, 8.673], [5.212, 7.5, 3.922], [3.925, 0.429, 3.273], [4.458, 4.122, 3.761], [3.552, 4.829, 6.358], [8.332, 3.259, 1.068], [1.497, 4.047, 7.679], [7.281, 0.792, 0.722], [0.307, 7.59, 2.754], [10.449, 2.422, 6.467], [6.259, 4.654, 5.868], [1.738, 10.743, 0.496], [6.506, 1.912, 3.19], [6.95, 1.439, 6.066], [2.913, 9.48, 5.452], [2.707, 1.994, 9.354], [9.41, 6.66, 0.491], [1.788, 1.68, 4.286], [9.646, 9.536, 0.462], [1.102, 0.359, 6.826], [7.964, 4.555, 9.597], [3.343, 8.345, 9.391], [0.055, 6.463, 9.072], [9.52, 2.427, 3.862], [5.224, 7.398, 6.803], [8.593, 7.863, 3.079], [4.572, 7.05, 1.199], [10.744, 8.439, 5.874]], "Sn": [[10.402, 7.996, 10.232], [8.373, 1.691, 2.368], [2.102, 6.647, 9.369], [9.73, 6.219, 2.472], [6.968, 8.012, 7.704], [4.421, 9.402, 3.996], [1.657, 5.486, 6.159], [6.866, 4.807, 7.792]]}}, "run_times": ["melt and quench on the learned potential PET-MAD-S 1.6, 3 runs (99 atoms): 3,208 to 3,982 s each on 16 vCPUs (AMD EPYC, Intel Xeon).", "r²SCAN response to a field in our DFT code, 4 runs (99 atoms): 31 to 34 s each on one H100."]}